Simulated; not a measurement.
{"series": "Responses to fields and strains: Hf0.5Zr0.5O2 with 2 Y on cation sites, 1 anion vacancy and n uncompensated anion vacancies, in a cell of 32 formula units, stress-free", "what_changes": "the number n", "about": "These values are gathered from the members' own records, and the series may have further members that aren't given here. A pair of members is compared in the methods that have both. The methods disagree on it if two put it in opposite orders, each by more than any stated margin, and it's otherwise too close to tell if one is within that margin. Signs are counted likewise. A percentage is null where the mean size is within the margin. Agreement between methods doesn't show that they're right.", "quantities": [{"quantity": "the polar phase's mean static permittivity", "methods_and_checks": ["DFT, for one domain at 0 K, from structures that the learned potential PET-MAD proposed. Each functional has its own relaxations. Against measurements, the static permittivity of stress-free cells in r²SCAN+rVV10 had errors of −31 to +145% (8 values) in HfO2 and its alloys and −11 to +27% (6 values) in ZrO2 and its alloys."], "members": [{"member": "n = 0 (Hf15Zr15Y2O63)", "r²SCAN+rVV10": 22.9, "r²SCAN": 23.6, "PBEsol": 24.2, "LDA": 22.8, "HSE06": 22.7}, {"member": "n = 1 (Hf15Zr15Y2O62)", "r²SCAN+rVV10": 23.2, "r²SCAN": 23.9, "PBEsol": 24.5, "LDA": 23.3, "HSE06": 22.9}, {"member": "n = 2 (Hf15Zr15Y2O61)", "r²SCAN+rVV10": 23.5, "r²SCAN": 24.1, "PBEsol": 24.8, "LDA": 23.7, "HSE06": 23.2}], "agreement": {"margin": 0.2, "all methods": {"on_each_member's_sign": {"agree": 3, "disagree": 0}, "on_each_pair's_order": {"agree": 1, "disagree": 0, "too_close_to_tell": 2}}, "r²SCAN against r²SCAN+rVV10": {"on_each_member's_sign": {"agree": 3, "disagree": 0}, "on_each_pair's_order": {"agree": 2, "disagree": 0, "too_close_to_tell": 1}, "mean_difference": 0.667, "mean_absolute_difference_as_percent_of_the_mean_size": 2.9, "mean_absolute_difference_in_changes_between_members_as_percent_of_their_mean_size": 16.7}, "PBEsol against r²SCAN+rVV10": {"on_each_member's_sign": {"agree": 3, "disagree": 0}, "on_each_pair's_order": {"agree": 3, "disagree": 0}, "mean_difference": 1.3, "mean_absolute_difference_as_percent_of_the_mean_size": 5.6, "mean_absolute_difference_in_changes_between_members_as_percent_of_their_mean_size": 0.0}, "LDA against r²SCAN+rVV10": {"on_each_member's_sign": {"agree": 3, "disagree": 0}, "on_each_pair's_order": {"agree": 3, "disagree": 0}, "mean_difference": 0.0667, "mean_absolute_difference_as_percent_of_the_mean_size": 0.6, "mean_absolute_difference_in_changes_between_members_as_percent_of_their_mean_size": 50.0}, "HSE06 against r²SCAN+rVV10": {"on_each_member's_sign": {"agree": 3, "disagree": 0}, "on_each_pair's_order": {"agree": 2, "disagree": 0, "too_close_to_tell": 1}, "mean_difference": -0.267, "mean_absolute_difference_as_percent_of_the_mean_size": 1.1, "mean_absolute_difference_in_changes_between_members_as_percent_of_their_mean_size": 16.7}}}, {"quantity": "the polar phase's e33, in C/m²", "methods_and_checks": ["DFT, for one domain at 0 K, from structures that the learned potential PET-MAD proposed. Each functional has its own relaxations. Signs are for an axis along the polarisation, as counted from the fluorite structure. This quantity wasn't checked against measurements in HfO2 or ZrO2."], "members": [{"member": "n = 0 (Hf15Zr15Y2O63)", "r²SCAN+rVV10": -1.43, "r²SCAN": -1.25, "PBEsol": -1.32, "LDA": -1.52, "HSE06": -1.19}, {"member": "n = 1 (Hf15Zr15Y2O62)", "r²SCAN+rVV10": -1.58, "r²SCAN": -1.39, "PBEsol": -1.49, "LDA": -1.72, "HSE06": -1.29}, {"member": "n = 2 (Hf15Zr15Y2O61)", "r²SCAN+rVV10": -1.7, "r²SCAN": -1.49, "PBEsol": -1.62, "LDA": -1.88, "HSE06": -1.36}], "agreement": {"margin": 0.015, "all methods": {"on_each_member's_sign": {"agree": 3, "disagree": 0}, "on_each_pair's_order": {"agree": 3, "disagree": 0}}, "r²SCAN against r²SCAN+rVV10": {"on_each_member's_sign": {"agree": 3, "disagree": 0}, "on_each_pair's_order": {"agree": 3, "disagree": 0}, "mean_difference": 0.193, "mean_absolute_difference_as_percent_of_the_mean_size": 12.3, "mean_absolute_difference_in_changes_between_members_as_percent_of_their_mean_size": 11.1}, "PBEsol against r²SCAN+rVV10": {"on_each_member's_sign": {"agree": 3, "disagree": 0}, "on_each_pair's_order": {"agree": 3, "disagree": 0}, "mean_difference": 0.0933, "mean_absolute_difference_as_percent_of_the_mean_size": 5.9, "mean_absolute_difference_in_changes_between_members_as_percent_of_their_mean_size": 11.1}, "LDA against r²SCAN+rVV10": {"on_each_member's_sign": {"agree": 3, "disagree": 0}, "on_each_pair's_order": {"agree": 3, "disagree": 0}, "mean_difference": -0.137, "mean_absolute_difference_as_percent_of_the_mean_size": 8.7, "mean_absolute_difference_in_changes_between_members_as_percent_of_their_mean_size": 33.3}, "HSE06 against r²SCAN+rVV10": {"on_each_member's_sign": {"agree": 3, "disagree": 0}, "on_each_pair's_order": {"agree": 3, "disagree": 0}, "mean_difference": 0.29, "mean_absolute_difference_as_percent_of_the_mean_size": 18.5, "mean_absolute_difference_in_changes_between_members_as_percent_of_their_mean_size": 37.0}}}, {"quantity": "the polar phase's d33 with its plane clamped, in pm/V", "methods_and_checks": ["DFT, for one domain at 0 K, from structures that the learned potential PET-MAD proposed. Each functional has its own relaxations. Signs are for an axis along the polarisation, as counted from the fluorite structure. This quantity wasn't checked against measurements in HfO2 or ZrO2."], "members": [{"member": "n = 0 (Hf15Zr15Y2O63)", "r²SCAN+rVV10": -3.8, "r²SCAN": -3.29, "PBEsol": -3.64, "LDA": -4.03, "HSE06": -3.03}, {"member": "n = 1 (Hf15Zr15Y2O62)", "r²SCAN+rVV10": -4.32, "r²SCAN": -3.76, "PBEsol": -4.24, "LDA": -4.75, "HSE06": -3.39}, {"member": "n = 2 (Hf15Zr15Y2O61)", "r²SCAN+rVV10": -4.81, "r²SCAN": -4.14, "PBEsol": -4.78, "LDA": -5.41, "HSE06": -3.62}], "agreement": {"margin": 0.05, "all methods": {"on_each_member's_sign": {"agree": 3, "disagree": 0}, "on_each_pair's_order": {"agree": 3, "disagree": 0}}, "r²SCAN against r²SCAN+rVV10": {"on_each_member's_sign": {"agree": 3, "disagree": 0}, "on_each_pair's_order": {"agree": 3, "disagree": 0}, "mean_difference": 0.58, "mean_absolute_difference_as_percent_of_the_mean_size": 13.5, "mean_absolute_difference_in_changes_between_members_as_percent_of_their_mean_size": 15.8}, "PBEsol against r²SCAN+rVV10": {"on_each_member's_sign": {"agree": 3, "disagree": 0}, "on_each_pair's_order": {"agree": 3, "disagree": 0}, "mean_difference": 0.09, "mean_absolute_difference_as_percent_of_the_mean_size": 2.1, "mean_absolute_difference_in_changes_between_members_as_percent_of_their_mean_size": 12.9}, "LDA against r²SCAN+rVV10": {"on_each_member's_sign": {"agree": 3, "disagree": 0}, "on_each_pair's_order": {"agree": 3, "disagree": 0}, "mean_difference": -0.42, "mean_absolute_difference_as_percent_of_the_mean_size": 9.7, "mean_absolute_difference_in_changes_between_members_as_percent_of_their_mean_size": 36.6}, "HSE06 against r²SCAN+rVV10": {"on_each_member's_sign": {"agree": 3, "disagree": 0}, "on_each_pair's_order": {"agree": 3, "disagree": 0}, "mean_difference": 0.963, "mean_absolute_difference_as_percent_of_the_mean_size": 22.4, "mean_absolute_difference_in_changes_between_members_as_percent_of_their_mean_size": 41.6}}}, {"quantity": "the tetragonal phase's mean static permittivity", "methods_and_checks": ["DFT, for one domain at 0 K, from structures that the learned potential PET-MAD proposed. Each functional has its own relaxations. Against measurements, the static permittivity of stress-free cells in r²SCAN+rVV10 had errors of −31 to +145% (8 values) in HfO2 and its alloys and −11 to +27% (6 values) in ZrO2 and its alloys."], "members": [{"member": "n = 0 (Hf15Zr15Y2O63)", "r²SCAN+rVV10": 46.2, "r²SCAN": 59.1, "PBEsol": 49.0, "LDA": 38.3, "HSE06": 50.1}, {"member": "n = 1 (Hf15Zr15Y2O62)", "note": "In r²SCAN the tetragonal cell has distorted with the cell's own period, and only 27% of the Hf and Zr that could have eight bonds keep them. That can halve its permittivity. The other methods are in a less distorted form.", "r²SCAN+rVV10": 46.9, "r²SCAN": 31.2, "PBEsol": 51.2, "LDA": 39.7, "HSE06": 46.6}, {"member": "n = 2 (Hf15Zr15Y2O61)", "r²SCAN+rVV10": 39.7, "r²SCAN": 46.5, "PBEsol": 41.9, "LDA": 37.2, "HSE06": 40.4}], "agreement": {"margin": 0.4, "all methods": {"on_each_member's_sign": {"agree": 3, "disagree": 0}, "on_each_pair's_order": {"agree": 1, "disagree": 2}}, "r²SCAN against r²SCAN+rVV10": {"on_each_member's_sign": {"agree": 3, "disagree": 0}, "on_each_pair's_order": {"agree": 1, "disagree": 2}, "mean_difference": 1.33, "mean_absolute_difference_as_percent_of_the_mean_size": 26.7, "mean_absolute_difference_in_changes_between_members_as_percent_of_their_mean_size": 397.2}, "PBEsol against r²SCAN+rVV10": {"on_each_member's_sign": {"agree": 3, "disagree": 0}, "on_each_pair's_order": {"agree": 3, "disagree": 0}, "mean_difference": 3.1, "mean_absolute_difference_as_percent_of_the_mean_size": 7.0, "mean_absolute_difference_in_changes_between_members_as_percent_of_their_mean_size": 29.2}, "LDA against r²SCAN+rVV10": {"on_each_member's_sign": {"agree": 3, "disagree": 0}, "on_each_pair's_order": {"agree": 3, "disagree": 0}, "mean_difference": -5.87, "mean_absolute_difference_as_percent_of_the_mean_size": 13.3, "mean_absolute_difference_in_changes_between_members_as_percent_of_their_mean_size": 75.0}, "HSE06 against r²SCAN+rVV10": {"on_each_member's_sign": {"agree": 3, "disagree": 0}, "on_each_pair's_order": {"agree": 2, "disagree": 1}, "mean_difference": 1.43, "mean_absolute_difference_as_percent_of_the_mean_size": 3.7, "mean_absolute_difference_in_changes_between_members_as_percent_of_their_mean_size": 58.3}}}, {"quantity": "the monoclinic phase's mean static permittivity", "methods_and_checks": ["DFT, for one domain at 0 K, from structures that the learned potential PET-MAD proposed. Each functional has its own relaxations. Against measurements, the static permittivity of stress-free cells in r²SCAN+rVV10 had errors of −31 to +145% (8 values) in HfO2 and its alloys and −11 to +27% (6 values) in ZrO2 and its alloys."], "members": [{"member": "n = 0 (Hf15Zr15Y2O63)", "r²SCAN+rVV10": 18.1, "r²SCAN": 18.5, "PBEsol": 19.0, "LDA": 18.0, "HSE06": 17.8}, {"member": "n = 1 (Hf15Zr15Y2O62)", "note": "No value in r²SCAN+rVV10. A search found an electronic state 0.07 eV a cell below the one in which it was relaxed, so no response was calculated. Its own record lists a doubt. ", "PBEsol": 20.2, "LDA": 19.2, "HSE06": 18.6}, {"member": "n = 2 (Hf15Zr15Y2O61)", "note": "No value in r²SCAN+rVV10. A search found an electronic state 0.06 eV a cell below the one in which it was relaxed, so no response was calculated. Its own record lists a doubt. In PBEsol and LDA the monoclinic phase's gap is under 0.6 eV, where a functional's error in the gap can weigh heavily on the responses. ", "PBEsol": 20.6, "LDA": 19.7, "HSE06": 18.6}]}]}